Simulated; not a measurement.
{"formula": "Li2UV2S6", "space_group": "C2/m", "property": "magnetic ground state among collinear orders", "method": {"name": "r²SCAN", "program": "dft", "known_error": "On compounds of Ce, Yb and the actinides in our tests, it told rightly whether a magnet has a net moment or is an antiferromagnet in 29 of 41, and gave moments to 30 of 43 that have no magnetic order. Its competing phases and elements may have used any of our builds. Put on one zero, their energies agreed within 0.13 meV per atom in nine of ten, but about one magnetic run in fifty ended in another state."}, "notes": ["The moments are spins alone, and a site's is that within a sphere whose radius is about 0.4 of its atom's shortest bond.", "A label such as S1 counts that element's sites, in the structure's order.", "The values with spin–orbit coupling rest on a further run, with no atom moved and the spins started along c. All the others leave it out. A small change in an actinide's spin doesn't show that the coupling matters little.", "A partly filled 5f shell has several states in r²SCAN, and a calculation can end in one that is up to 0.1 eV per atom above the lowest, with another gap and another ranking of the magnetic orders.", "The moments on uranium are the spins alone, without the orbital moment, which opposes the spin and is usually as large or larger. The real moments on uranium, and their order, may be quite different, or they may vanish.", "r²SCAN puts the filled 5f levels of uranium too high and the empty ones too low, so the real gap may be much wider than r²SCAN's."], "caution": "Some of these results are doubtful; see the notes after them.", "structure": {"cell": {"a": 6.277, "b": 10.758, "c": 6.489, "beta": 108.05}, "sites": [["Li", "4g", 0, 0.173, 0], ["U", "2c", 0, 0, 0.5], ["V", "4h", 0, 0.3446, 0.5], ["S", "4i", 0.2723, 0, 0.2577], ["S", "8j", 0.2554, 0.3205, 0.2727]], "relaxed_in": "r²SCAN", "starting_structure": "a calculated one from the Alexandria database"}, "values": {"magnetic_order": "antiferromagnetic", "kind_of_order_is_decided_in_this_method": false, "net_moment_μB_per_formula_unit": 0.0, "site_moments_μB": {"U": [1.6, -1.6], "V": [1.91, -1.91], "S1": [0.08, -0.08], "S2": [0.07, -0.07]}, "with_spin_orbit": {"sizes_of_spin_moments_μB": {"U": 1.47, "V": 1.91}}, "without_it_on_the_same_k_points": {"sizes_of_spin_moments_μB": {"U": 1.6, "V": 1.91}}, "list_of_orders": [{"order": "the ground state's order (spins opposed in none of the V–V pairs at 3.34 Å, none of the U–V pairs at 3.56 Å, none at 3.71 Å and all of the U–U pairs at 6.49 Å)", "energy_meV_per_magnetic_atom": -0.7}, {"order": "spins opposed in none of the V–V pairs at 3.34 Å, none of the U–V pairs at 3.56 Å, none at 3.71 Å and half of the U–U pairs at 6.49 Å", "energy_meV_per_magnetic_atom": -0.3}, {"order": "parallel spins", "energy_meV_per_magnetic_atom": 0}, {"order": "U opposed to V (spins opposed in none of the V–V pairs at 3.34 Å, all of the U–V pairs at 3.56 Å, all at 3.71 Å and none of the U–U pairs at 6.49 Å) (0.7 μB on U)", "energy_meV_per_magnetic_atom": 91}, {"order": "spins opposed in all of the V–V pairs at 3.34 Å, half of the U–V pairs at 3.56 Å, half at 3.71 Å and none of the U–U pairs at 6.49 Å", "energy_meV_per_magnetic_atom": 106}]}, "ground_state": {"method": "r²SCAN", "program": "dft", "energy_above_hull_meV_per_atom": 0}, "notes_on_the_results": {"notes": ["By their coarse meshes of k-points, the list's energies can be several meV off.", "The magnetic order is undecided, since the lowest states are too close to rank with confidence. One of them has a net moment of 6.0 μB per formula unit, and the values are for another. Spins are parallel out to 6.28 Å, and opposed in all of the U–U pairs at 6.49 Å and in all of the V–V pairs at 6.49 Å. The spins form alternating (001) layers, 6.2 Å apart.", "This is the lowest state found from 18 collinear starts. The list's distances and energies, per U or V atom, are from rougher runs with fewer k-points, on the structure relaxed from parallel spins. With the full k-points, and relaxed only where that promised a gain, this state lies 0.6 meV per U or V atom below parallel spins. Relaxing this order promised next to no gain, so its structure is the one to which the parallel start relaxed. The gap depends on the order: in r²SCAN and on the same k-points, another state, with a net moment of 6.0 μB per formula unit, has a gap that is 0.11 eV narrower. The list leaves out further states, from +33 up."]}}